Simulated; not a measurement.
{"formula": "MgPt6Ge", "space_group": "P4/mmm", "property": "relaxed structure and formation energy", "method": {"name": "r²SCAN", "program": "our DFT code", "known_error": "On alloys and other crystals with few anions or none in our tests, it missed measured formation enthalpies by 0.05 eV per atom and volumes by 1.5% on average. Its competing phases and elements may have used any of our builds. Put on one zero, their energies agreed within 0.13 meV per atom in nine of ten, but about one magnetic run in fifty ended in another state."}, "notes": ["A learned potential took the relaxation's first steps, and DFT finished it. No distortion of lower symmetry was looked for, except any that an order of spins or orbitals brings, so the crystal may be unstable against one.", "The values with spin–orbit coupling rest on a further run, with no atom moved. All the others leave it out. In our tests on six compounds, our DFT code and VASP differed by 0.01 eV per atom on average in the coupling's effect on the formation energy.", "The hull is built from a list of measured and predicted phases of these elements, in the same method. Most of those were relaxed by a learned potential and then loosely by DFT, which in a few left the potential's cell as it was.", "In our tests the cohesive energies of 22 transition metals missed by 0.4 eV per atom on average, and a compound carries its elements' errors in proportion.", "The states at the Fermi level are averaged over about 0.1 eV.", "A label such as Pt1 counts that element's sites, in the structure's order.", "The formation energy is relative to hcp Mg, fcc Pt and diamond Ge.", "Our list of phases has no other structure of this formula, so none was compared."], "values": {"formation_energy_eV_per_atom": -0.45, "energy_above_hull_meV_per_atom": 36, "cohesive_energy_eV_per_atom": 5.41, "band_gap_eV": 0.0, "states_at_fermi_level_per_eV_per_atom": 0.64, "unenhanced_sommerfeld_coefficient_mJ_per_K2_per_mol_of_atoms": 1.51, "density_g_per_cm3": 17.38, "volume_Å3_per_atom": 15.13, "magnetic_order": "none", "formation_energy_with_spin_orbit_eV_per_atom": -0.418, "band_gap_with_spin_orbit_eV": 0.0, "states_at_fermi_level_with_spin_orbit_per_eV_per_atom": 0.66, "dimensions_of_bonding": 3, "is_polar": false, "nearest_neighbours_Å": {"Mg–Pt": 2.77, "Pt–Ge": 2.77, "Pt–Pt": 2.77}, "neighbours": {"Mg": "12 Pt (4 at 2.77 and 8 at 2.78 Å) [cuboctahedron]", "Pt1": "4 Mg at 2.77 Å and 8 Pt at 2.78 Å [cuboctahedron]", "Pt2": "4 Ge at 2.77 Å and 8 Pt at 2.78 Å [cuboctahedron]", "Pt3": "8 Pt (4 at 2.77 and 4 at 2.78 Å), 2 Ge at 2.78 Å and 2 Mg at 2.78 Å [cuboctahedron]", "Ge": "12 Pt (4 at 2.77 and 8 at 2.78 Å) [cuboctahedron]"}, "shortest_distances_of_other_pairs_Å": {"Mg–Mg": 3.92, "Ge–Ge": 3.92, "Mg–Ge": 3.94}, "lowest_mixture_of_other_formulas": [{"formula": "MgPt7Ge2", "space_group": "I4/mmm", "share_of_atoms": 0.625, "formation_energy_eV_per_atom": -0.514, "structure_is_from": "Alexandria"}, {"formula": "MgPt7", "space_group": "Fm-3m", "share_of_atoms": 0.25, "formation_energy_eV_per_atom": -0.348, "structure_is_from": "the Materials Project"}, {"formula": "MgPt3", "space_group": "Pm-3m", "share_of_atoms": 0.125, "formation_energy_eV_per_atom": -0.625, "structure_is_from": "the Materials Project"}], "energy_above_that_mixture_meV_per_atom": 36}, "structure": {"cell": {"a": 3.919, "c": 7.885}, "sites": [["Mg", "1a", 0, 0, 0], ["Pt", "1c", 0.5, 0.5, 0], ["Pt", "1d", 0.5, 0.5, 0.5], ["Pt", "4i", 0, 0.5, 0.2501], ["Ge", "1b", 0, 0, 0.5]], "relaxed_in": "r²SCAN", "before_relaxation": {"source": "a calculated one from the Alexandria database", "space_group": "P4/mmm", "cell": {"a": 3.958, "c": 7.954}, "sites": [["Mg", "1a", 0, 0, 0], ["Pt", "1c", 0.5, 0.5, 0], ["Pt", "1d", 0.5, 0.5, 0.5], ["Pt", "4i", 0, 0.5, 0.2502], ["Ge", "1b", 0, 0, 0.5]]}}, "notes_on_the_results": {"notes": ["The relaxed crystal is itself among the listed phases, one from Alexandria.", "No lower state came from starting with parallel or opposed spins."]}, "run_times": {"relaxation_and_ground_state": ["The learned potential PET-MAD, first guess at the structure, which DFT may not use (8 atoms): 20 s on 4 vCPUs (Intel Xeon).", "Our DFT code, r²SCAN single point, 12 runs (8 atoms): from 7 s (64 k-points, spin-polarised) to 15 s (294 k-points, spin-polarised, light settings) on 4 vCPUs (AMD EPYC), summing to 2.2 min.", "Our DFT code, r²SCAN relaxation (8 atoms, 294 k-points, 4 steps): 13 s on 4 vCPUs (AMD EPYC).", "Our DFT code, r²SCAN single point with band energies (8 atoms, 384 k-points, bands at 186 k-points): 14 s on 4 vCPUs (AMD EPYC).", "Our DFT code, r²SCAN single point with density of states (8 atoms, 144 k-points, 1,152-point k-mesh for the density of states): 16 s on 4 vCPUs (AMD EPYC).", "Our DFT code, r²SCAN+SOC single point with density of states (8 atoms, 144 k-points, 1,152-point k-mesh for the density of states): 21 s on 16 vCPUs (AMD EPYC).", "Together these used 19 vCPU-minutes."]}}